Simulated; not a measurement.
{"formula": "Cs3NpO4(OH)2·3H2O", "space_group": "C2/c", "property": "large polarons", "method": {"name": "r²SCAN, by Fröhlich's model and Feynman's solution of it, from the band masses, the Born charges and the vibrations at Γ", "program": "dft", "known_error": "In our tests on six simple semiconductors and halides, the electrons' coupling lay within 20% of the value that follows from measurements in five (listed by Devreese, arXiv:cond-mat/0004497) and was half of it in CuCl (whose measured phonon we took from memory), and holes, edges of d or f bands and compounds of Pb, Bi or Po weren't tested."}, "notes": ["Spin–orbit coupling is left out. Where an edge is made of the levels of Np, other than s levels, it can change that carrier's mass severalfold, and the other values change with the mass.", "Masses are in electron masses, at the polar phonons' energy from each band edge, and α is the Fröhlich coupling. The model leaves out short-range forces, which can trap a carrier whatever its α.", "Here k is in the reciprocal vectors of the cell that is given.", "The remaining notes are on the crystal's structure and ground state.", "Where empty 5f levels set the gap, that in r²SCAN can be far narrower than a hybrid functional's, and we haven't tested it against measurement.", "With spin–orbit coupling a gap in r²SCAN is usually too narrow, so it needn't be nearer the real one than the gap without."], "structure": {"cell": {"a": 12.582, "b": 11.5, "c": 8.035, "beta": 92.24}, "sites": [["Cs", "4e", 0, 0.0633, 0.25], ["Cs", "8f", 0.1993, 0.4089, 0.4539], ["Np", "4c", 0.25, 0.25, 0], ["O", "4e", 0, 0.5193, 0.25], ["O", "8f", 0.0715, 0.1839, 0.5817], ["O", "8f", 0.0784, 0.3436, 0.9929], ["O", "8f", 0.186, 0.1238, 0.8817], ["O", "8f", 0.2215, 0.1797, 0.2037], ["H", "8f", 0.0139, 0.2424, 0.5647], ["H", "8f", 0.0303, 0.4275, 0.838], ["H", "8f", 0.0592, 0.385, 0.0921], ["H", "8f", 0.097, 0.186, 0.6975]], "relaxed_in": "r²SCAN", "starting_structure": "a calculated one from the Materials Project"}, "values": {"electron_frohlich_coupling": null, "electron_polaron_binding_meV": null, "electron_polaron_mass_m_e": null, "hole_frohlich_coupling": 20.0, "hole_polaron_binding_meV": null, "hole_polaron_mass_m_e": null, "mean_longitudinal_polar_phonon_meV": 32}, "ground_state": {"method": "r²SCAN", "program": "dft", "energy_above_hull_meV_per_atom": 0, "magnetic_order": "none"}, "notes_on_the_results": {"notes": ["ε∞ is 2.73 and ε₀ is 7.33, and 1/ε∞ − 1/ε₀, as a mean over directions, is 0.231. The longitudinal polar modes that screen most lie between 11 and 97 meV. One mean stands for them only roughly.", "Electrons, at the zone-boundary point k = (1, 0, 0): by our interpolation, one of their bands is flat, or curves the other way, in some direction, so no mass is given, and the model isn't applied.", "Holes, at the zone-boundary point k = (0.5, 0.5, −0.5): the conductivity mass is 13, and α uses ⟨√m⟩² = 14. Summed over the polar modes, α is 20.05, and with a mean phonon of 32 meV the length √(ħ/2mω) is 2.9 Å. The polaron is bound by 1450 meV, and its mass is 65000. With the band's anisotropy, the coupling adds to the polaron's mass, to first order, as α = 27.02 would in a round band. By direction and band, the masses run from about 5.3 to 200 or more, so one mass stands for them only roughly. The polaron's binding and mass count as no value, since so strongly coupled a carrier may well trap itself and hop, which a large polaron's model doesn't describe.", "Each band within 0.12 eV of an edge is calculated out to 0.4 Å⁻¹ from it, and interpolated smoothly between the calculated directions. The conductivity mass is from the carriers' mean squared speed in those bands, by Boltzmann's weights. Their kT is set to two fifths of the phonons' energy, so that a parabolic band's current would be carried at that energy.", "For the coupling and the range of masses, a band is taken as a parabola in each direction, which understates α and the polaron's mass where it flattens further out. Where it doesn't reach the phonons' energy, the parabola is fitted where it comes nearest to that, and is rough. In the coupling, a split-off band counts by its Boltzmann factor at 300 K, or is left out if it's over 0.04 eV away and flat in some direction. A polaron's mass is the conductivity mass times the factor that Feynman's whole solution gives for the ellipsoid that best fits its band."]}, "run_times": {"this_property": ["r²SCAN DFPT Γ-point phonons, permittivity and Born charges with their ground state (42 atoms, 30 k-points, 60-point k-mesh for the field's response in a reduced basis): 60 min on 16 vCPUs (AMD EPYC).", "r²SCAN single point with band energies, 6 runs (42 atoms, 16 k-points): from 12 s (bands at 15 k-points) to 39 s (bands at 189 k-points) on 16 vCPUs (AMD EPYC), summing to 2.2 min.", "Together these used 16 vCPU-hours."]}}